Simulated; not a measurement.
{"material": "amorphous SiO₂/largely crystalline HfO₂ with an oxide layer of Mg", "family": "dipole layers between amorphous silica and largely crystalline hafnia", "design": {"dopant": "Mg", "codopant": null, "share": 50}, "added_cations_1e14_per_cm2": {"Mg": 7.26}, "method": "Learned potentials made this structure. NEP89 quenched the two films, and PET-MAD relaxed them, and then, with every mass set to 25 u, melted the middle of the stack at 5000 K, held it at 3200 K for 4.5 ps, cooled it to 1400 K in 9 ps and then to 100 K, and relaxed it. r²SCAN at 500 eV (PAW, Γ point, dipole correction) then relaxed it for up to 12 steps, towards 0.12 eV/Å. Atoms tagged 0 stayed where the potentials put them, and those tagged 2 moved as one body. A threshold shift is the vacuum step of a blank, which is the same stack with a layer of HfO₂, less this stack's.", "check_against_measurements": "This method missed its check: for six elements, differences between mean shifts were 0.32 V off, where 0.25 was allowed and predicting no change gives 0.44. That supports a large change's direction, and not its size. The other quantities are unchecked.", "limits": "There is no silicon channel, gate metal or fixed charge, and the layer was put at the interface by hand. The potentials have no explicit long-range electrostatics. PET-MAD's energies favour large dipoles more than r²SCAN's do, so it probably exaggerates differences between layers. The slab's free faces can set its gap.", "note": "This is one small glass. Its step scatters by about 0.8 V from glass to glass, so only the mean of many is a prediction. A state's shares are as the DFT code divides it among the atoms, and another division would give other shares.", "caution": "Some of these results are doubtful; see the notes after them.", "zero_of_the_shifts": "The blank only adds HfO₂ to HfO₂, which should shift nothing, yet its vacuum step lies 0.26 ± 0.05 V from that of the stack with no layer, for an unknown cause. So the zero of these shifts is unsure by about that much, and those from the blank were mostly more negative than the measured ones.", "threshold_shift_of_all_cells_V": {"mean": -0.404, "standard_error": 0.085, "cells": 128, "mean_from_the_stack_with_no_layer": -0.139}, "r2SCAN": {"vacuum_step_hafnia_less_silica_eV": -0.912, "slab_gap_eV": 4.172, "highest_filled_state_shares": {"O": 0.95, "Si": 0.04, "Hf": 0.01, "Mg": 0.01}, "lowest_empty_state_shares": {"O": 0.4, "Si": 0.0, "Hf": 0.59, "Mg": 0.0}, "threshold_shift_V": -0.477, "largest_force_left_eV_per_angstrom": 0.11, "dopants": {"Mg": {"effective_coordination_number": 4.4, "oxygen_bond_angstrom": 2.047, "share_of_its_oxygens_on_Si": 0.65, "share_of_its_oxygens_on_Hf": 0.39}}, "Si_O_Si_bridges": 42, "oxygens_on_one_Si": 12, "O_O_bonds": 0}, "structure_from_the_learned_potentials": {"cell_angstrom": [10.5, 10.5, 28.0], "elements": "O O O Si O O Si Si O O O O O O Si O O Si Si O O O Si O O Si Si Si Si O O O Si Si O O O O O O O O O Si O Si O O O O O O Si Si Si O Si O Si O Si O O Si O Si Si O O O O O O O Hf O O O Hf O O O Hf O O O O Hf Hf Hf O Hf Hf Hf O Hf Hf O Hf O Hf Hf O O O Hf Hf O O O O O Hf O O O Hf O O O Hf Hf O Hf O Hf Hf O O O O O O O O O Hf O O O O O O O Mg O Mg Mg Mg O O Mg O O O Mg O Mg O Mg", "tags": "0010101110110011100001100000111101010111100011001100110001111111000011002121222112111212221121211121112122122111121222122221211111122211222212121111111111111111", "positions_angstrom": [[1.993, 1.491, 8.91], [4.124, 2.274, 7.513], [1.418, 8.758, 12.438], [9.264, 4.665, 5.988], [7.116, 6.998, 10.961], [5.684, 2.677, 5.481], [4.429, 9.85, 9.61], [3.861, 3.964, 12.314], [8.71, 8.786, 9.977], [8.797, 4.752, 7.543], [7.726, 0.536, 14.304], [0.927, 5.836, 9.871], [2.145, 7.383, 7.973], [10.11, 0.345, 8.665], [5.103, 4.592, 9.9], [9.473, 7.517, 12.122], [3.797, 3.706, 9.443], [0.971, 0.713, 7.902], [4.201, 2.12, 5.907], [4.209, 0.537, 5.545], [8.827, 8.846, 5.998], [3.481, 2.372, 12.335], [8.681, 10.202, 9.244], [0.707, 1.694, 6.619], [6.186, 9.282, 5.978], [2.077, 8.446, 6.74], [9.853, 7.606, 6.308], [4.667, 9.713, 6.366], [4.344, 1.014, 12.15], [5.022, 7.259, 12.529], [8.654, 3.518, 9.941], [6.446, 4.483, 9.004], [0.854, 7.152, 8.937], [8.861, 3.791, 11.606], [7.365, 2.613, 7.612], [5.278, 4.029, 11.429], [4.688, 10.034, 7.954], [2.916, 9.497, 10.087], [0.023, 3.998, 11.495], [0.727, 8.396, 9.978], [3.575, 10.476, 13.105], [10.065, 7.369, 7.934], [2.804, 2.816, 5.334], [7.881, 3.848, 8.53], [4.701, 0.681, 10.569], [6.426, 1.532, 14.329], [1.689, 9.894, 7.345], [1.978, 3.761, 7.611], [8.912, 2.285, 12.302], [4.761, 6.163, 10.041], [3.549, 8.567, 6.065], [7.71, 10.076, 8.001], [1.534, 9.427, 10.922], [1.135, 5.188, 11.366], [2.926, 2.761, 8.48], [8.186, 3.61, 5.315], [1.425, 3.113, 6.226], [5.366, 8.678, 10.164], [8.191, 8.121, 11.358], [7.987, 4.761, 12.448], [5.492, 7.272, 11.021], [5.866, 1.311, 12.766], [7.577, 9.222, 12.373], [0.348, 7.601, 12.956], [9.304, 6.249, 5.572], [7.235, 2.443, 5.99], [7.643, 9.903, 6.391], [7.726, 0.898, 5.699], [8.339, 0.804, 10.322], [2.601, 4.592, 11.523], [0.268, 4.088, 5.655], [0.856, 7.983, 5.757], [8.384, 4.784, 22.632], [9.631, 8.251, 19.076], [1.84, 3.031, 22.256], [2.018, 10.313, 15.616], [8.382, 1.284, 22.628], [0.369, 10.032, 20.871], [9.755, 8.281, 21.157], [4.351, 1.389, 19.036], [1.024, 6.176, 12.635], [0.367, 3.033, 20.869], [5.565, 8.097, 17.282], [0.081, 7.952, 14.494], [7.449, 8.597, 17.787], [3.092, 10.039, 20.673], [1.976, 8.49, 18.015], [1.841, 10.032, 22.258], [1.841, 6.53, 22.252], [7.092, 6.531, 22.26], [4.154, 4.81, 18.948], [2.823, 3.1, 18.467], [4.507, 8.284, 21.155], [3.094, 10.031, 18.593], [3.135, 8.284, 22.624], [8.817, 10.018, 18.406], [8.413, 6.716, 18.44], [6.631, 3.35, 17.738], [7.088, 3.031, 22.257], [9.343, 6.166, 16.849], [8.422, 2.806, 18.444], [0.248, 4.763, 17.301], [0.692, 1.283, 22.684], [5.978, 5.593, 15.324], [3.135, 4.781, 22.623], [9.755, 1.282, 21.157], [0.736, 1.278, 16.415], [5.944, 8.286, 22.685], [5.617, 3.031, 20.867], [4.59, 10.025, 17.231], [9.638, 1.307, 19.086], [9.513, 2.938, 16.755], [5.498, 1.531, 17.374], [3.094, 6.533, 20.669], [4.327, 8.212, 19.048], [5.62, 6.534, 20.87], [4.502, 1.281, 21.157], [0.694, 4.785, 22.682], [9.343, 4.696, 18.941], [8.343, 10.032, 20.673], [7.09, 10.032, 22.257], [9.753, 4.782, 21.157], [8.385, 8.282, 22.63], [5.415, 4.879, 17.042], [0.694, 8.279, 22.683], [2.814, 6.505, 18.499], [1.435, 8.234, 15.963], [7.073, 2.971, 14.536], [4.219, 3.106, 16.978], [3.034, 7.972, 14.968], [7.335, 0.943, 17.972], [8.342, 6.532, 20.674], [0.369, 6.531, 20.863], [5.943, 4.782, 22.682], [6.511, 6.273, 18.055], [1.947, 1.128, 18.208], [4.506, 4.782, 21.153], [5.941, 1.281, 22.683], [3.088, 3.028, 20.67], [3.134, 1.284, 22.632], [1.502, 6.313, 16.817], [8.339, 3.036, 20.673], [1.531, 3.207, 16.834], [5.621, 10.033, 20.864], [1.578, 0.303, 13.485], [10.026, 10.222, 16.876], [10.113, 1.629, 10.776], [7.655, 0.66, 12.089], [4.473, 6.694, 14.331], [5.725, 8.546, 15.315], [4.163, 6.565, 17.002], [6.415, 4.641, 13.642], [5.292, 1.059, 15.353], [0.318, 1.51, 14.48], [4.273, 4.661, 13.668], [9.014, 2.229, 14.369], [0.948, 0.378, 11.354], [4.022, 9.79, 15.02], [1.604, 4.792, 18.845], [7.231, 9.092, 14.272]]}, "structure_after_r2SCAN": {"cell_angstrom": [10.5, 10.5, 28.0], "elements": "O O O Si O O Si Si O O O O O O Si O O Si Si O O O Si O O Si Si Si Si O O O Si Si O O O O O O O O O Si O Si O O O O O O Si Si Si O Si O Si O Si O O Si O Si Si O O O O O O O Hf O O O Hf O O O Hf O O O O Hf Hf Hf O Hf Hf Hf O Hf Hf O Hf O Hf Hf O O O Hf Hf O O O O O Hf O O O Hf O O O Hf Hf O Hf O Hf Hf O O O O O O O O O Hf O O O O O O O Mg O Mg Mg Mg O O Mg O O O Mg O Mg O Mg", "tags": "0010101110110011100001100000111101010111100011001100110001111111000011002121222112111212221121211121112122122111121222122221211111122211222212121111111111111111", "positions_angstrom": [[1.993, 1.491, 8.91], [4.124, 2.274, 7.513], [1.463, 8.626, 12.333], [9.264, 4.665, 5.988], [7.082, 6.94, 10.934], [5.684, 2.677, 5.481], [4.453, 9.846, 9.575], [3.912, 4.003, 12.342], [8.66, 8.725, 9.899], [8.797, 4.752, 7.543], [7.801, 0.545, 14.19], [0.967, 5.868, 9.905], [2.145, 7.383, 7.973], [10.11, 0.345, 8.665], [5.098, 4.622, 9.868], [9.543, 7.39, 11.907], [3.809, 3.687, 9.459], [0.971, 0.713, 7.902], [4.201, 2.12, 5.907], [4.209, 0.537, 5.545], [8.827, 8.846, 5.998], [3.595, 2.402, 12.298], [8.694, 10.169, 9.231], [0.707, 1.694, 6.619], [6.186, 9.282, 5.978], [2.077, 8.446, 6.74], [9.853, 7.606, 6.308], [4.667, 9.713, 6.366], [4.411, 1.034, 12.008], [4.888, 7.187, 12.375], [8.694, 3.483, 9.894], [6.458, 4.478, 9.008], [0.854, 7.152, 8.937], [8.961, 3.752, 11.538], [7.365, 2.613, 7.612], [5.313, 4.165, 11.436], [4.688, 10.034, 7.954], [2.971, 9.404, 10.049], [0.133, 3.901, 11.384], [0.707, 8.453, 9.89], [3.637, 10.442, 12.883], [10.065, 7.369, 7.934], [2.804, 2.816, 5.334], [7.881, 3.848, 8.53], [4.666, 0.744, 10.414], [6.479, 1.518, 14.11], [1.689, 9.894, 7.345], [1.978, 3.761, 7.611], [8.983, 2.268, 12.25], [4.754, 6.198, 9.879], [3.549, 8.567, 6.065], [7.71, 10.076, 8.001], [1.587, 9.37, 10.87], [1.178, 5.154, 11.368], [2.926, 2.761, 8.48], [8.186, 3.61, 5.315], [1.425, 3.113, 6.226], [5.443, 8.722, 10.141], [8.207, 8.031, 11.284], [8.151, 4.787, 12.359], [5.466, 7.27, 10.92], [5.972, 1.269, 12.547], [7.705, 9.124, 12.363], [0.334, 7.531, 12.854], [9.304, 6.249, 5.572], [7.235, 2.443, 5.99], [7.643, 9.903, 6.391], [7.726, 0.898, 5.699], [8.397, 0.763, 10.323], [2.67, 4.64, 11.538], [0.268, 4.088, 5.655], [0.856, 7.983, 5.757], [8.568, 4.646, 22.222], [9.755, 8.092, 18.669], [2.023, 2.893, 21.846], [2.163, 10.32, 15.419], [8.565, 1.147, 22.218], [0.552, 9.894, 20.461], [9.938, 8.144, 20.747], [4.524, 1.27, 18.663], [0.973, 6.056, 12.694], [0.55, 2.896, 20.459], [5.71, 7.945, 16.901], [-0.031, 8.002, 14.34], [7.654, 8.453, 17.223], [3.275, 9.901, 20.263], [2.096, 8.395, 17.769], [2.024, 9.894, 21.848], [2.024, 6.393, 21.842], [7.275, 6.394, 21.85], [4.327, 4.703, 18.556], [2.987, 3.015, 18.09], [4.69, 8.146, 20.745], [3.256, 9.94, 18.205], [3.318, 8.146, 22.214], [8.954, 9.855, 18.02], [8.542, 6.561, 18.021], [6.782, 3.237, 17.42], [7.271, 2.894, 21.847], [9.414, 5.967, 16.421], [8.567, 2.679, 18.071], [0.411, 4.683, 16.914], [0.875, 1.145, 22.274], [6.238, 5.682, 15.086], [3.318, 4.644, 22.213], [9.938, 1.144, 20.747], [0.82, 1.195, 16.199], [6.127, 8.148, 22.275], [5.8, 2.893, 20.457], [4.782, 9.907, 16.912], [9.835, 1.167, 18.63], [9.599, 2.812, 16.342], [5.654, 1.428, 17.034], [3.277, 6.396, 20.259], [4.492, 8.07, 18.645], [5.803, 6.396, 20.46], [4.685, 1.144, 20.747], [0.877, 4.647, 22.272], [9.527, 4.564, 18.543], [8.526, 9.895, 20.264], [7.273, 9.894, 21.847], [9.936, 4.645, 20.747], [8.568, 8.144, 22.22], [5.584, 4.761, 16.671], [0.877, 8.142, 22.273], [2.961, 6.415, 18.11], [1.401, 8.279, 15.776], [7.052, 2.975, 14.372], [4.374, 3.002, 16.612], [2.998, 7.984, 14.772], [7.508, 0.819, 17.592], [8.525, 6.394, 20.264], [0.552, 6.394, 20.453], [6.126, 4.644, 22.272], [6.624, 6.162, 17.764], [2.107, 1.061, 17.925], [4.689, 4.644, 20.743], [6.124, 1.144, 22.273], [3.271, 2.89, 20.26], [3.317, 1.146, 22.222], [1.562, 6.294, 16.508], [8.522, 2.898, 20.263], [1.657, 3.106, 16.477], [5.804, 9.895, 20.454], [1.675, 0.278, 13.337], [10.263, 9.934, 16.548], [10.197, 1.586, 10.739], [7.805, 0.559, 12.082], [4.494, 6.703, 14.222], [5.762, 8.467, 14.974], [4.275, 6.426, 16.576], [6.522, 4.692, 13.429], [5.319, 0.978, 15.056], [0.381, 1.421, 14.284], [4.31, 4.642, 13.728], [9.093, 2.261, 14.319], [1.03, 0.326, 11.318], [4.1, 9.708, 14.739], [1.774, 4.698, 18.458], [7.463, 9.044, 14.273]]}, "notes_on_the_results": {"known_limit": "The melt's height was fixed by an assumed volume for each oxide, mostly near its crystal's, so the added thickness largely repeats that input, and says little about which volumes suit a glass. Also, the blank's own HfO₂ opens about two Si–O–Si bridges a cell, and leaves about four more oxygens on one Si, so a gain in bridges against the blank needn't mean that a layer makes any. "}, "run_times": ["melt and quench of 2 cells with the learned potential PET-MAD, 64 runs (160 atoms): 1,959 to 4,689 s each on 4 vCPUs (AMD EPYC, Intel Xeon).", "r²SCAN relaxation, 128 runs (160 atoms): 95 to 532 s each on 16 vCPUs (AMD EPYC, Intel Xeon).", "HSE06 single point, 4 runs (160 atoms): 400 to 609 s each on 16 vCPUs (AMD EPYC, Intel Xeon)."]}